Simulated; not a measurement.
{"formula": "ScPuO5", "space_group": "C2/c", "property": "band gap", "method": {"name": "HSE06, without phonons or spin–orbit coupling", "program": "dft", "known_error": "We have no test on such magnets, and in our tests on four magnetic dioxides of actinides HSE06 missed the measured gap by 0.3 eV on average."}, "notes": ["Whether the gap is direct is judged in the zone of the magnetic cell, which is twice as large as the crystal's primitive cell and folds its bands.", "Spin–orbit coupling, which is left out, splits a partly filled f shell, and may change this gap markedly.", "The remaining notes are on the crystal's structure and ground state.", "A partly filled 5f shell has several states in r²SCAN, and a calculation can end in one that is up to 0.1 eV per atom above the lowest, with another gap and another ranking of the magnetic orders.", "r²SCAN puts the filled 5f levels of plutonium too high and the empty ones too low, so the real gap may be much wider than r²SCAN's, as it was by 1.5 to 2 eV in our tests of three dioxides.", "r²SCAN can choose the wrong magnetic order, or give one to a crystal that really has none."], "caution": "The crystal's structure or ground state is in some doubt; see the notes after the results.", "values": {"band_gap_eV": 2.89, "gap_type": "indirect, but nearly direct", "least_direct_gap_eV": 2.91, "band_gap_with_spin_orbit_eV": null}, "structure": {"cell": {"a": 8.88, "b": 6.203, "c": 7.956, "beta": 117.2}, "sites": [["Sc", "4e", 0, 0.4671, 0.25], ["Pu", "4a", 0, 0, 0], ["O", "4e", 0, 0.1369, 0.25], ["O", "8f", 0.0145, 0.3042, 0.9489], ["O", "8f", 0.2357, 0.0212, 0.6266]], "relaxed_in": "r²SCAN", "starting_structure": "a calculated one from the Alexandria database"}, "ground_state": {"method": "r²SCAN", "program": "dft", "energy_above_hull_meV_per_atom": 113, "band_gap_eV": 1.66, "band_gap_with_spin_orbit_eV": 1.37, "magnetic_order": "antiferromagnetic"}, "notes_on_the_results": {"notes": ["HSE06 with spin–orbit coupling isn't set up here for magnets. The change that the coupling makes in r²SCAN would leave a gap of 2.60 eV, but what it does to this partly filled shell there needn't hold in HSE06.", "The remaining notes are on the crystal's structure and ground state.", "The ground state's moments on plutonium are the spins alone, without the orbital moments that spin–orbit coupling brings. The real moments on plutonium, and their order, may be quite different, or they may vanish."]}, "run_times": {"this_property": ["HSE06 single point with band energies, 2 runs (28 atoms, 24 k-points, bands at 6 k-points, spin-polarised): 9.4 to 33 min each on 16 vCPUs.", "PBEsol+U single point, 2 runs (28 atoms, 8 k-points, spin-polarised): 24 to 29 s each on 4 vCPUs (Intel Xeon).", "PBEsol+U search for the lowest filling of the orbitals (28 atoms, 8 k-points, spin-polarised, light settings): 1.8 min on 4 vCPUs (Intel Xeon).", "Together these used 12 vCPU-hours."]}}